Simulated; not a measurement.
{"formula": "K2ZnH4", "space_group": "Pnma", "property": "spin–orbit splittings at the band edges", "method": {"name": "r²SCAN with spin–orbit coupling", "program": "dft", "known_error": "In our tests on 11 semiconductors with no atom heavier than tellurium, r²SCAN's split-off energies were typically 5% under the measured ones (in Carrier and Wei, arXiv:cond-mat/0403409), while its gaps are usually too narrow, and its spin splittings have had only one test against measurement (Sakano et al., arXiv:1205.3005)."}, "notes": ["The bands, and so the gap, were made self-consistent with spin–orbit coupling, with no atom moved.", "The crystal has an inversion, which with time reversal keeps every level twofold, so no band's spins are split.", "Coordinates of k are in the reciprocal axes of the conventional cell.", "The remaining notes are on the crystal's structure and ground state.", "The gap in r²SCAN is typically 20 to 30% too narrow, by our tests."], "structure": {"cell": {"a": 7.74, "b": 5.769, "c": 10.156}, "sites": [["K", "4c", 0.0159, 0.25, 0.186], ["K", "4c", 0.3411, 0.25, 0.9064], ["Zn", "4c", 0.2621, 0.25, 0.5813], ["H", "4c", 0.194, 0.25, 0.4276], ["H", "4c", 0.4729, 0.25, 0.5906], ["H", "8d", 0.1842, 0.0181, 0.6534]], "relaxed_in": "r²SCAN", "starting_structure": "a calculated one from the Materials Project"}, "values": {"r²SCAN_gap_without_the_coupling_eV": 4.65, "r²SCAN_gap_with_the_coupling_eV": 4.65, "valence_top_at": "near k = (0, 0.21, 0.04)", "conduction_bottom_at": "near k = (0, 0.35, 0.02)", "valence_spin_splitting_meV": 0, "valence_spin_splitting_coefficient_α_eV_Å": 0, "conduction_spin_splitting_meV": 0, "conduction_spin_splitting_coefficient_α_eV_Å": 0}, "ground_state": {"method": "r²SCAN", "program": "dft", "energy_above_hull_meV_per_atom": 0, "magnetic_order": "none"}, "notes_on_the_results": {"notes": ["Without the coupling, neither edge is a threefold level that lies clear of the other bands, so no split-off energy is given."]}, "run_times": {"this_property": ["r²SCAN+SOC single point with band energies (28 atoms, 24 k-points, with a search for the band edges over many further k-points): 25 s on 16 vCPUs (AMD EPYC)."]}}